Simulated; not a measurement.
{"formula": "Pd5PtBi2", "space_group": "Pbam", "property": "Bader charges", "method": {"name": "r²SCAN, with Bader's analysis of the density", "program": "our DFT code", "known_error": "In our tests on over 100 crystals, our DFT code's and VASP's mean charges of an element differed by 0.01 e in the median, and by about 0.3 e at most, in perchlorates, where our DFT code's match a calculation with all the electrons."}, "notes": ["A Bader charge is not an oxidation state: in a salt it's usually smaller, and in an alloy it also counts how the atoms share the space.", "Our own script averages the atoms' charges, and gives any maximum of the density on a bond between two like atoms of a non-metal or metalloid to those atoms.", "Electrons between the atoms, as in an electride, count as an atom's unless the density has a maximum there.", "The values leave out spin–orbit coupling."], "values": {"mean_charges_e": {"Pd": -0.19, "Pt": -0.5, "Bi": 0.72}, "mean_basin_volumes_Å3": {"Pd": 16.5, "Pt": 19.0, "Bi": 18.5}}, "structure": {"cell": {"a": 5.799, "b": 11.586, "c": 4.119}, "sites": [["Pd", "2a", 0, 0, 0], ["Pd", "4g", 0.0062, 0.2509, 0], ["Pd", "4h", 0.2465, 0.6243, 0.5], ["Pt", "2c", 0, 0.5, 0], ["Bi", "4h", 0.2469, 0.8743, 0.5]], "relaxed_in": "r²SCAN", "starting_structure": "a calculated one from the Alexandria database"}, "ground_state": {"method": "r²SCAN", "program": "our DFT code", "energy_above_hull_meV_per_atom": 51, "magnetic_order": "none"}, "run_times": {"this_property": ["Our DFT code, r²SCAN single point with Bader charges (16 atoms, 324 k-points): 25 s on 16 vCPUs (Intel Xeon)."]}}